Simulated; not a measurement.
{"formula": "AgPaCl6", "space_group": "C2/m", "property": "electric field gradients and quadrupole couplings", "method": {"name": "r²SCAN+rVV10", "program": "dft", "known_error": "In our tests on 74 crystals, 83 quadrupole couplings of various elements lay typically 10% from the measured ones, and within 25% four times in five, though small ones can be far off."}, "notes": ["The gradients are for atoms at rest. Vzz is the tensor's principal value of largest size. A coupling is the size of eQVzz/h, for the isotope's tabulated quadrupole moment Q (Stone, IAEA, INDC(NDS)-0833, 2021). A site's number counts its element's sites in the structure's order. The gradients are calculated with harder PAW data than usual, which can change the gradients at elements other than Pa by about a tenth.", "Spin–orbit coupling is left out, which can move the gradients at and beside Pa. In our tests it moved some heavy elements' by next to nothing, and Bi's in Bi₂Se₃ by over half.", "The remaining notes are on the crystal's structure and ground state.", "Few compounds of Pa have been made, so a missing competing phase is likelier than usual.", "Where empty 5f levels set the gap, that in r²SCAN+rVV10 can be far narrower than a hybrid functional's, and we haven't tested it against measurement.", "With spin–orbit coupling a gap in r²SCAN+rVV10 is usually too narrow, so it needn't be nearer the real one than the gap without."], "values": {"sites": {"Ag": {"Vzz_1e21_V_per_m2": 3.83, "asymmetry": 0.42}, "Pa": {"Vzz_1e21_V_per_m2": 6.51, "asymmetry": 0.66, "Vzz_axis": "at 84° to its shortest bond (to Cl)"}, "Cl1": {"Vzz_1e21_V_per_m2": 7.11, "asymmetry": 0.08, "isotope": "35Cl", "quadrupole_coupling_size_MHz": 14.0, "highest_NQR_line_MHz": 7.03}, "Cl2": {"Vzz_1e21_V_per_m2": -5.03, "asymmetry": 0.16, "isotope": "35Cl", "quadrupole_coupling_size_MHz": 9.94, "highest_NQR_line_MHz": 4.99}}}, "structure": {"cell": {"a": 6.542, "b": 11.027, "c": 6.459, "beta": 109.96}, "sites": [["Ag", "2a", 0, 0, 0], ["Pa", "2d", 0, 0.5, 0.5], ["Cl", "4i", 0.2562, 0, 0.7328], ["Cl", "8j", 0.2342, 0.3327, 0.7456]], "relaxed_in": "r²SCAN+rVV10", "starting_structure": "a calculated one from the Open Quantum Materials Database"}, "ground_state": {"method": "r²SCAN+rVV10", "program": "dft", "energy_above_hull_meV_per_atom": 0, "magnetic_order": "none"}, "run_times": {"this_property": ["r²SCAN+rVV10 single point with electric field gradients (8 atoms, 192 k-points, 800 eV cutoff): 3.5 min on 4 vCPUs (Intel Xeon)."]}}